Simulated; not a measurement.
{"molecule": "MoH(CO)3", "what": "The cross section and rate for the ionisation of tricarbonylhydridomolybdenum by electrons, with its polarisability, in the gas", "formula": "C3HMoO3", "ligands": {"CO": "carbonyl"}, "about": "Each species is calculated as one molecule in vacuum, in its lowest form found. Molecules are chosen to fill series, and some have never been made.", "series": ["The ions of MH(CO)3, in the gas", "The ions of Mo(CO)3X, in the gas", "The ions of MoH(CO)ₙ, in the gas"], "method": {"structure": "The lowest form found of the neutral, a doublet, from starts that the learned potential OrbMol-v2 proposed. It was relaxed in ωB97X-D3(BJ), in PySCF.", "cross_section": "The binary-encounter-Bethe (BEB) model of Kim and Rudd (Phys. Rev. A 50, 3954), a formula with no fitted constant, on the binding and kinetic energies of Hartree–Fock orbitals from PySCF 2.15.1. Those are in def2-TZVP. The level with the largest share (90%) of the orbital that ωB97X-D3(BJ)'s ion lacks is moved to ωB97M-V's vertical ionisation energy, as is any that lies above that, and the others keep Hartree–Fock's energies, which are often too deep. The rates depend strongly on those levels, so they're rougher than the peak. It's the total over all the ions that a collision gives, but leaves out excitation followed by autoionisation. Orbitals of like energies are listed together. Atoms beyond Ne have that basis uncontracted, and SBKJC core potentials, after Huo and Kim (Chem. Phys. Lett. 319, 576). Ionisation from those cores is left out.", "on_G₀W₀'s_levels": "The same sum, on ωB97X-D3(BJ)'s orbitals in that basis, with their binding energies from PySCF's G₀W₀ (density-fitted, by analytic continuation), and with no level moved. Each estimates a band of the photoelectron spectrum, without spin–orbit coupling, though beyond about 20 eV a real band often breaks up into satellites. Levels that DFT puts deeper than 40 eV only keep DFT's energies, and are marked so. A level's make-up is Löwdin's, in the free atoms' orbitals. Each spin has levels of its own, which only roughly stand for the ion's multiplets.", "dipole_and_polarisability": "ωB97M-V without its VV10 term, in PySCF, with all electrons in x2c-TZVPPall and diffuse functions. The polarisability is the electronic part alone, from the dipole in small static fields."}, "checks_against_measurements": ["On 1 measured peak cross section of a transition metal's compound, BEB on Hartree–Fock's levels is off by 0.30 Å² (2.0%), but that is too few to judge. BEB on G₀W₀'s levels is off by 9.7%.", "The rates, and the cross sections away from the peak, aren't checked.", "On 23 measured first photoelectron bands of transition metals' compounds (mostly closed shells), G₀W₀ is off by a mean of 0.25 eV (2.6%) and at most 0.7 eV, which passes the limit of 5% that was set beforehand. Their deeper levels aren't checked.", "On 16 measured polarisabilities (of hydrides, halides, three metallocenes and OsO4), ωB97M-V is off by a mean of 0.31 Å³ (3.6%), which passes the limit of 6% that was set beforehand, as do its trends. It had no case like this one, so this counts as unchecked."], "vertical_ionisation_energy_eV": {"ωB97M-V": 8.07, "PBE0-D3(BJ)": 8.27, "r²SCAN-D4": 8.32, "B2GP-PLYP-D3(BJ)": 8.25, "CCSD(T)": 8.1}, "Hartree–Fock_orbitals_[binding_eV,kinetic_eV,electrons]": [[8.7, 34.3, 1, "moved to the ionisation energy"], [9.1, 44.8, 1], [9.3, 47.8, 1], [9.7, 47.9, 1], [9.9, 47.7, 1], [11.3, 24.3, 1], [12.1, 30.2, 1], [16.7, 53.9, 5], [17.2, 50.6, 3], [17.7, 51.1, 6], [18.2, 50.9, 3], [18.5, 49.2, 1], [21.6, 69.3, 3], [22.2, 66.0, 3], [40.9, 77.3, 6], [50.2, 49.5, 3], [51.4, 49.2, 3], [82.0, 32.6, 2], [309.7, 436.2, 6], [561.9, 794.4, 6]], "BEB_cross_section_Å²": {"10 eV": 0.325, "12 eV": 1.05, "15 eV": 2.25, "20 eV": 4.35, "30 eV": 8.34, "50 eV": 11.9, "70 eV": 13.0, "100 eV": 13.1, "200 eV": 10.9, "500 eV": 6.72, "1000 eV": 4.16}, "its_peak": {"eV": 86, "Å²": 13.2}, "BEB_rate_coefficient_for_Maxwellian_electrons_m³_per_s": {"kT = 2 eV": {"value": 5.1e-16, "with_the_methods'_highest_and_lowest_ionisation_energies": [4.8e-16, 5.1e-16]}, "kT = 3 eV": {"value": 3.3e-15, "with_the_methods'_highest_and_lowest_ionisation_energies": [3.1e-15, 3.3e-15]}, "kT = 5 eV": {"value": 1.8e-14, "with_the_methods'_highest_and_lowest_ionisation_energies": [1.8e-14, 1.8e-14]}, "kT = 10 eV": {"value": 8.7e-14, "with_the_methods'_highest_and_lowest_ionisation_energies": [8.6e-14, 8.7e-14]}}, "on_G₀W₀'s_levels": {"G₀W₀_levels_[binding_eV,kinetic_eV,electrons,make-up]": [[8.1, 39.2, 1, "40% Mo 4d, 20% H 1s"], [8.5, 49.2, 2, "67% Mo 4d, 22% O 2p"], [8.8, 49.6, 2, "70% Mo 4d, 20% O 2p"], [10.5, 27.7, 1, "53% H 1s, 33% Mo 4d"], [11.1, 30.4, 1, "47% H 1s, 37% Mo 4d"], [14.8, 55.6, 3, "43% O 2p, 21% C 2p"], [15.2, 54.1, 3, "57% O 2p, 26% C 2p"], [15.4, 52.8, 4, "50% O 2p, 28% C 2p"], [15.7, 51.5, 4, "55% O 2p, 31% C 2p"], [16.1, 51.1, 4, "55% O 2p, 32% C 2p"], [18.5, 68.9, 3, "50% O 2p"], [18.9, 65.7, 2, "44% O 2p, 24% C 2s"], [19.1, 62.0, 1, "38% O 2p, 27% C 2s"], [34.4, 78.5, 6, "57% O 2s"], [45.4, 49.5, 6, "97% Mo 4p", "DFT's"], [72.4, 33.0, 2, "94% Mo 4s", "DFT's"], [283.0, 435.4, 6, "99% C 1s", "DFT's"], [525.1, 793.7, 6, "100% O 1s", "DFT's"]], "BEB_cross_section_Å²": {"10 eV": 0.569, "12 eV": 1.47, "15 eV": 2.79, "20 eV": 5.82, "30 eV": 10.4, "50 eV": 14.3, "70 eV": 15.4, "100 eV": 15.4, "200 eV": 12.7, "500 eV": 7.72, "1000 eV": 4.75}, "its_peak": {"eV": 82, "Å²": 15.5}, "BEB_rate_coefficient_for_Maxwellian_electrons_m³_per_s": {"kT = 2 eV": 7.1e-16, "kT = 3 eV": 4.4e-15, "kT = 5 eV": 2.4e-14, "kT = 10 eV": 1.1e-13}, "agreement": "Its first level, at 8.09 eV, is within 1% of ωB97M-V's vertical ionisation energy. Its peak is 18% above that on Hartree–Fock's levels, and its rate at kT = 3 eV is 35% above theirs."}, "in_ωB97M-V": {"dipole_moment_D": 3.19, "mean_polarisability_Å³": 14.0}, "atoms_in_ωB97X-D3(BJ)_Å": "Mo 0.000 0.000 0.000; H -1.566 0.498 -0.659; C 1.191 1.008 1.200; O 1.860 1.671 1.851; C 0.580 1.309 -1.283; O 0.946 2.089 -2.037; C 1.503 -1.054 -0.743; O 2.350 -1.618 -1.267", "run_times": ["ωB97X-D3(BJ) relaxations of a neutral species, with its vibrations, and its single points in four functionals and with spin–orbit coupling, and its ions at that structure, its Hartree–Fock orbitals and its dipole in small fields, in PySCF (8 atoms): 1,374 s on 8 vCPUs (AMD EPYC).", "ωB97X-D3(BJ) single points of a neutral and its cation, with the neutral's Hartree–Fock orbitals and G0W0 levels, in PySCF (8 atoms): 146 s on 4 vCPUs (Intel Xeon)."]}